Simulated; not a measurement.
{"material": "Pmn2₁ TaIrTe₄(001) on Pm-3m LuMg(100)", "family": "joints between two conductors", "design": {"substrate": "LuMg", "film": "TaIrTe4", "fit": 1}, "method": "One abrupt interface between two stoichiometric slabs in vacuum, at 0 K, with the film strained to the substrate. Indices are on the axes of each space group's standard setting. Each crystal was relaxed beforehand in r²SCAN+rVV10 in VASP. The learned potential PET-MAD ranked its faces and endings, and with D3 chose the arrangement, and but for magnetic metals and some other magnets set the film's thinning and inner displacements and each slab's far face, which DFT holds as they are. r²SCAN+rVV10 in our DFT code (PAW, 480 eV, dipole correction) relaxed up to 6 Å on each side of the interface, and the same atoms of each slab alone, for up to three pairs of endings. The values are those of the pair with the highest work of separation less the cost of its two cuts, which is the potential's less what the bare slabs gain in DFT.", "check_against_measurements": {"summary": "The works were compared with published values for 30 pairs. The 6 pairs of solid elements, whose values rest on estimated surface energies, were 0.27 J/m² off (root mean square), but the 24 of a metal on a carbide, nitride or boride, mostly measured as liquid drops and then raised by 28% (the median by which the solid metals' calculated surface energies exceed their liquids' measured surface tensions), were 1.3 J/m² too high on average, and their differences hardly beat predicting none (1.15 against 1.26 J/m²). The work functions of 41 faces, nearly all of elements, were 0.31 eV off, and 0.11 eV too low on average. Works between other compounds, and the distance, are unchecked. About a fifth of the library was added after this comparison: most of its magnets, ordered alloys and semimetals, every crystal of over 24 atoms, and those with Pr, Nd or a noble gas.", "properties": {"work of separation": {"bar": "missed, with an error in a change of 1.18 J/m², against a bar of 0.45 and 1.44 for predicting no change", "least_change_taken_as_resolved": "1.45 J/m²"}, "contact potential": {"bar": "missed, with an error in a change of 0.41 eV, against a bar of 0.30 and 0.82 for predicting no change", "least_change_taken_as_resolved": "0.45 eV"}}}, "known_limit": "Where our DFT code holds a lanthanide's 4f shell in the core, it uses pslibrary's PAW files with an added f projector. That projector was set by agreement with VASP, so a repeat in VASP isn't wholly independent.", "warnings": ["The 4f electrons of Lu are held in the core, as for a trivalent atom, by pslibrary's PAW files with an added f projector that was set by agreement with VASP.", "Nothing tests how far the two crystals would react in time, or whether this interface could be grown. Other faces, endings or oxygen contents can give very different values."], "caution": "Some of these results are doubtful; see the notes after them.", "substrate": {"formula": "LuMg", "space_group": "Pm-3m", "lattice_lengths_A": [3.71, 3.71, 3.71], "face": "(100)", "cells_in_the_ending": 1, "outer_planes_before_relaxing": "Lu, Mg at 1.9 Å", "on_the_relaxed_bare_face": "each element's outermost atom lies at a depth of 0.0 Å for Lu and 1.8 Å for Mg", "bare_work_function_eV": 3.22}, "film": {"formula": "TaIrTe4", "space_group": "Pmn2_1", "lattice_lengths_A": [3.817, 12.539, 13.399], "face": "(001)", "cells_in_the_ending": 1, "outer_planes_before_relaxing": "Te₂, Te₂ at 0.6 Å, Ta₂Ir₂ at 2.0 Å", "on_the_relaxed_bare_face": "each element's outermost atom lies at a depth of 0.0 Å for Te, 1.9 Å for Ta and 1.9 Å for Ir", "note": "The lattice lengths are the unstrained crystal's, and the bare levels the strained film's.", "bare_work_function_eV": 4.62}, "fit": "3 cells of TaIrTe₄(001) on 11 of LuMg(100), with [100] along [013], in 151.4 Å² and 160 atoms; the film is strained by +4.3% and +1.1% in the plane and −2.3% along its normal", "values": {"work_of_separation_J_per_m2": 1.96, "shortest_distance_across_A": 2.73, "contact_potential_eV": 1.4}, "standard_errors": {"contact_potential_eV": 0.07}, "definitions": {"work_of_separation_J_per_m2": "The energy to part the interface into two relaxed slabs, with the film still strained.", "shortest_distance_across_A": "The shortest distance between an atom of the substrate and one of the film.", "contact_potential_eV": "The film's work function less the substrate's, on the bare faces that join.", "standard_errors": "Rough allowances for tied endings, a field in a slab, charge in r²SCAN's bands or a semimetal's gap on the k-mesh. They aren't statistical, and leave out the method's own error."}, "search": ["the learned potential PET-MAD, with D3's dispersion, relaxed 32 placings of 2 pairs of endings, and has a work of separation of 1.98 J/m² for this one", "LuMg ends, before relaxing and in one cell of its face, in Lu, Mg at 1.9 Å", "TaIrTe₄ ends, before relaxing and in one cell of its face, in Te₂, Te₂ at 0.6 Å, Ta₂Ir₂ at 2.0 Å"], "other_endings": ["in the same DFT with LuMg ending in Mg, Lu at 1.9 Å, which ranks 1.23 J/m² behind: contact potential +1.05 eV and work of separation 0.72 J/m², with a bare work function of 3.56 eV for LuMg and Te–Mg nearest across (its joined cell's furthest atom, of Ta, moved 0.92 Å)"], "bonding": "shortest distance across 2.73 Å (Te–Mg, the film's atom first); contacts within 1.17 times their covalent radii and 0.7 Å of both atoms' shortest: Te–Mg 2.0 per nm² at 2.73–3.08 Å, Ir–Lu 2.0 per nm² at 2.83–3.40 Å, Te–Lu 26.4 per nm² at 2.83–3.46 Å, Ta–Lu 0.7 per nm² at 3.18 Å", "structure": {"cell_A": [[3.71, 11.129, 0.0], [-11.129, 7.419, 0.0], [0.0, 0.0, 38.4]], "symbols": "Mg Lu Mg Lu Mg Lu Mg Lu Mg Lu Mg Lu Mg Lu Mg Lu Mg Lu Mg Lu Mg Lu Mg Lu Mg Lu Mg Lu Mg Lu Mg Lu Mg Lu Mg Lu Mg Lu Mg Lu Mg Lu Mg Lu Mg Lu Mg Lu Mg Lu Mg Lu Mg Lu Mg Lu Mg Lu Mg Lu Mg Lu Mg Lu Mg Lu Mg Lu Mg Lu Mg Lu Mg Lu Mg Lu Mg Lu Mg Lu Mg Lu Mg Lu Mg Lu Mg Lu Te Te Te Te Ta Ir Ir Ta Te Te Te Te Te Te Te Te Ta Ir Ir Ta Te Te Te Te Te Te Te Te Ta Ir Ir Ta Te Te Te Te Te Te Te Te Ta Ir Ir Ta Te Te Te Te Te Te Te Te Ta Ir Ir Ta Te Te Te Te Te Te Te Te Ta Ir Ir Ta Te Te Te Te", "substrate_atoms": 88, "positions_from_the_learned_potential_A": [[-5.56, 9.27, 6.6], [-7.42, 7.42, 8.5], [-5.56, 9.27, 10.35], [-7.42, 7.42, 12.16], [-5.56, 9.27, 14.02], [-7.34, 7.49, 15.88], [-5.38, 9.49, 17.7], [-7.05, 7.97, 19.76], [-5.56, 12.98, 6.6], [-7.42, 11.13, 8.5], [-5.56, 12.98, 10.35], [-7.42, 11.13, 12.16], [-5.56, 12.98, 14.02], [-7.44, 11.12, 15.78], [-5.51, 12.82, 17.52], [-7.48, 11.29, 19.26], [-5.56, 16.69, 6.6], [-7.42, 14.84, 8.5], [-5.56, 16.69, 10.35], [-7.42, 14.84, 12.16], [-5.56, 16.69, 14.02], [-7.36, 14.89, 15.9], [-5.45, 16.86, 17.71], [-7.44, 14.99, 19.5], [-1.85, 5.56, 6.6], [-3.71, 3.71, 8.5], [-1.85, 5.56, 10.35], [-3.71, 3.71, 12.16], [-1.85, 5.56, 14.02], [-3.74, 3.63, 15.92], [-1.91, 5.5, 17.57], [-3.75, 3.44, 19.57], [-1.85, 9.27, 6.6], [-3.71, 7.42, 8.5], [-1.85, 9.27, 10.35], [-3.71, 7.42, 12.16], [-1.85, 9.27, 14.02], [-3.73, 7.42, 15.85], [-2.04, 9.48, 17.83], [-3.76, 7.26, 19.34], [-1.85, 12.98, 6.6], [-3.71, 11.13, 8.5], [-1.85, 12.98, 10.35], [-3.71, 11.13, 12.16], [-1.85, 12.98, 14.02], [-3.69, 11.12, 15.65], [-2.0, 12.75, 17.73], [-4.19, 10.53, 20.62], [-5.56, 5.56, 6.6], [-3.71, 14.84, 8.5], [-5.56, 5.56, 10.35], [-3.71, 14.84, 12.16], [-5.56, 5.56, 14.02], [-3.73, 14.81, 15.83], [-5.68, 5.47, 17.63], [-4.04, 14.63, 19.41], [-9.27, 9.27, 6.6], [-7.42, 18.55, 8.5], [-9.27, 9.27, 10.35], [0.0, 0.0, 12.16], [-9.27, 9.27, 14.02], [-11.1, 7.44, 15.88], [-9.18, 9.25, 17.63], [-10.84, 7.61, 19.65], [-9.27, 12.98, 6.6], [0.0, 3.71, 8.5], [-9.27, 12.98, 10.35], [-0.0, 3.71, 12.16], [1.85, 5.56, 14.02], [-0.01, 3.68, 15.8], [1.82, 5.71, 17.48], [0.03, 3.74, 19.18], [1.86, 9.27, 6.6], [0.0, 7.42, 8.5], [1.86, 9.27, 10.35], [-0.0, 7.42, 12.16], [1.85, 9.27, 14.02], [-0.1, 7.5, 15.9], [1.85, 9.36, 17.69], [-0.17, 7.51, 19.51], [-1.85, 1.85, 6.6], [0.0, 11.13, 8.5], [-1.85, 1.85, 10.35], [-0.0, 11.13, 12.16], [-1.85, 1.85, 14.02], [-0.04, 11.11, 15.88], [-1.87, 1.7, 17.76], [0.15, 11.0, 19.98], [-1.3, 6.9, 31.8], [-6.06, 12.41, 31.77], [1.24, 4.1, 31.33], [-3.68, 9.64, 31.22], [-1.29, 4.84, 29.95], [-6.0, 10.35, 29.99], [-3.11, 7.4, 29.86], [-7.83, 12.91, 29.87], [-4.19, 11.81, 28.68], [0.78, 6.23, 28.51], [-3.09, 5.35, 28.07], [-7.8, 10.84, 28.03], [-5.25, 9.59, 25.18], [-0.12, 4.78, 25.27], [-7.39, 12.67, 24.89], [-2.58, 7.16, 24.56], [-4.93, 11.72, 23.51], [-0.14, 6.6, 23.38], [-3.29, 9.74, 23.34], [-9.47, 11.75, 23.32], [-1.89, 5.42, 20.78], [-7.08, 10.34, 22.03], [-2.27, 12.72, 20.81], [1.82, 5.7, 20.76], [-0.06, 10.61, 31.8], [-4.82, 16.12, 31.77], [2.47, 7.81, 31.33], [-2.44, 13.35, 31.22], [-0.05, 8.55, 29.95], [-4.77, 14.06, 29.99], [-1.87, 11.11, 29.86], [-6.59, 16.62, 29.87], [-2.95, 15.52, 28.68], [2.02, 9.94, 28.51], [-1.85, 9.06, 28.07], [-6.57, 14.55, 28.03], [-3.8, 13.76, 25.08], [1.01, 8.38, 24.84], [-6.51, 16.3, 24.54], [-1.52, 11.36, 24.51], [-3.76, 15.93, 23.29], [0.76, 10.6, 23.32], [-1.68, 13.84, 23.46], [-8.41, 14.48, 23.1], [-1.04, 9.03, 21.98], [-5.69, 14.01, 21.82], [-5.82, 5.27, 20.54], [2.5, 9.59, 21.5], [-2.53, 3.19, 31.8], [-7.3, 8.7, 31.77], [-0.0, 0.39, 31.33], [-4.92, 5.93, 31.22], [1.18, 12.26, 29.95], [-7.24, 6.64, 29.99], [-4.34, 3.69, 29.86], [-9.07, 9.2, 29.87], [-5.42, 8.1, 28.68], [-0.46, 2.52, 28.51], [-0.62, 12.77, 28.07], [-9.04, 7.13, 28.03], [-6.63, 6.1, 25.58], [2.08, 11.93, 25.28], [-9.06, 9.16, 24.89], [-3.56, 3.78, 24.97], [-6.99, 7.82, 23.54], [-1.26, 2.94, 23.79], [-4.86, 5.64, 23.75], [-10.95, 7.68, 23.38], [0.59, 13.11, 22.23], [-8.79, 6.7, 21.75], [-4.6, 7.8, 22.13], [0.34, 2.43, 21.72]], "relaxed_positions_A": [[-5.56, 9.27, 6.6], [-7.42, 7.42, 8.5], [-5.56, 9.27, 10.35], [-7.42, 7.42, 12.16], [-5.56, 9.27, 14.02], [-7.32, 7.47, 15.92], [-5.27, 9.4, 17.83], [-7.01, 7.86, 19.86], [-5.56, 12.98, 6.6], [-7.42, 11.13, 8.5], [-5.56, 12.98, 10.35], [-7.42, 11.13, 12.16], [-5.56, 12.98, 14.02], [-7.4, 11.15, 15.86], [-5.4, 12.87, 17.75], [-7.5, 11.04, 19.17], [-5.56, 16.69, 6.6], [-7.42, 14.84, 8.5], [-5.56, 16.69, 10.35], [-7.42, 14.84, 12.16], [-5.56, 16.69, 14.02], [-7.39, 14.83, 15.97], [-5.51, 16.82, 17.68], [-7.44, 14.77, 19.54], [-1.85, 5.56, 6.6], [-3.71, 3.71, 8.5], [-1.85, 5.56, 10.35], [-3.71, 3.71, 12.16], [-1.85, 5.56, 14.02], [-3.64, 3.75, 15.9], [-1.76, 5.65, 17.77], [-3.63, 3.46, 19.44], [-1.85, 9.27, 6.6], [-3.71, 7.42, 8.5], [-1.85, 9.27, 10.35], [-3.71, 7.42, 12.16], [-1.85, 9.27, 14.02], [-3.68, 7.41, 15.93], [-1.85, 9.33, 17.83], [-3.64, 7.33, 19.73], [-1.85, 12.98, 6.6], [-3.71, 11.13, 8.5], [-1.85, 12.98, 10.35], [-3.71, 11.13, 12.16], [-1.85, 12.98, 14.02], [-3.7, 11.09, 15.7], [-1.86, 12.99, 17.46], [-4.65, 10.72, 21.01], [-5.56, 5.56, 6.6], [-3.71, 14.84, 8.5], [-5.56, 5.56, 10.35], [-3.71, 14.84, 12.16], [-5.56, 5.56, 14.02], [-3.73, 14.9, 15.81], [-5.6, 5.52, 17.73], [-4.15, 15.01, 19.77], [-9.27, 9.27, 6.6], [-7.42, 18.55, 8.5], [-9.27, 9.27, 10.35], [0.0, 0.0, 12.16], [-9.27, 9.27, 14.02], [-11.17, 7.36, 15.84], [-9.28, 9.11, 17.65], [-10.98, 7.44, 19.66], [-9.27, 12.98, 6.6], [0.0, 3.71, 8.5], [-9.27, 12.98, 10.35], [0.0, 3.71, 12.16], [1.85, 5.56, 14.02], [-0.02, 3.68, 15.9], [1.7, 5.68, 17.66], [-0.03, 3.53, 19.39], [1.86, 9.27, 6.6], [0.0, 7.42, 8.5], [1.86, 9.27, 10.35], [0.0, 7.42, 12.16], [1.85, 9.27, 14.02], [-0.03, 7.48, 15.88], [1.76, 9.29, 17.79], [-0.02, 7.47, 20.18], [-1.85, 1.85, 6.6], [0.0, 11.13, 8.5], [-1.85, 1.85, 10.35], [0.0, 11.13, 12.16], [-1.85, 1.85, 14.02], [-0.0, 11.09, 15.8], [-1.87, 1.64, 17.7], [0.03, 11.22, 19.94], [-1.46, 6.82, 32.07], [-6.23, 12.33, 32.04], [1.07, 4.02, 31.6], [-3.85, 9.56, 31.48], [-1.46, 4.76, 30.22], [-6.17, 10.26, 30.26], [-3.28, 7.32, 30.13], [-8.0, 12.83, 30.13], [-4.36, 11.73, 28.94], [0.61, 6.15, 28.77], [-3.26, 5.27, 28.34], [-7.97, 10.76, 28.3], [-5.6, 9.59, 25.29], [-0.49, 4.53, 25.37], [-7.85, 12.57, 24.9], [-2.33, 7.54, 24.66], [-5.15, 11.91, 23.91], [-0.19, 6.25, 23.34], [-3.64, 9.84, 23.5], [-9.89, 11.46, 23.33], [-1.82, 5.33, 21.05], [-7.49, 10.17, 22.06], [-2.64, 12.61, 20.05], [1.89, 5.34, 20.72], [-0.23, 10.53, 32.07], [-4.99, 16.04, 32.04], [2.3, 7.73, 31.6], [-2.61, 13.27, 31.48], [-0.22, 8.47, 30.22], [-4.93, 13.97, 30.26], [-2.04, 11.03, 30.13], [-6.76, 16.54, 30.13], [-3.12, 15.44, 28.94], [1.85, 9.86, 28.77], [-2.02, 8.98, 28.34], [-6.74, 14.47, 28.3], [-4.17, 13.71, 25.7], [0.47, 8.56, 24.56], [-7.08, 16.1, 24.78], [-1.82, 11.4, 24.6], [-4.41, 15.72, 23.72], [0.17, 10.72, 23.0], [-2.3, 13.86, 23.86], [-8.91, 14.35, 23.05], [-1.85, 9.41, 21.43], [-5.85, 13.81, 21.97], [-5.54, 5.18, 20.74], [2.12, 9.42, 21.35], [-2.7, 3.11, 32.07], [-7.46, 8.62, 32.04], [-0.17, 0.31, 31.6], [-5.09, 5.85, 31.48], [1.02, 12.18, 30.22], [-7.41, 6.56, 30.26], [-4.51, 3.61, 30.13], [-9.23, 9.12, 30.13], [-5.59, 8.02, 28.94], [-0.63, 2.44, 28.77], [-0.78, 12.69, 28.34], [-9.21, 7.05, 28.3], [-6.9, 6.12, 25.73], [1.93, 11.93, 24.62], [-9.33, 9.1, 25.21], [-3.96, 4.13, 24.81], [-7.49, 7.74, 23.62], [-1.81, 3.19, 23.53], [-5.79, 5.44, 23.43], [-10.37, 7.3, 23.51], [-0.16, 13.28, 22.2], [-8.82, 6.32, 21.51], [-4.89, 7.8, 22.39], [-0.05, 2.04, 21.89]], "largest_force_eV_per_A": 0.05}, "notes_on_the_results": {"warnings": ["TaIrTe₄ has few states at its Fermi level, which its faces, strain or doping can therefore move, and it's calculated without spin–orbit coupling. On this k-mesh its slab shows a gap of 0.15 eV, within which that level is unsure, and the standard errors allow half of it.", "The joined cell has rearranged, moving an atom of Lu in LuMg by 1.7 Å and an atom of Te in TaIrTe₄ by 2.3 Å, and another search could end elsewhere.", "The crystals have begun to react or mix, and the values include that. These atoms have lost at least half of their shortest bonds to their own crystal, and are bonded to the other: 1 Lu of LuMg (from Mg to Ir), 1 Te of TaIrTe₄ (from Ir to Mg) and 1 Te of TaIrTe₄ (from Ta to Lu).", "In the joined cell, through much of the slab of TaIrTe₄, some distances between neighbours have changed by about 0.7 Å beyond any strain, so it may no longer have the structure that is named."]}, "run_times": ["structure search with the learned potential PET-MAD and D3 (160 atoms): 329 s on 16 vCPUs (AMD EPYC).", "r²SCAN+rVV10 relaxation of a slab in our DFT code, 7 runs (88 to 160 atoms): 398 to 4,500 s each on 16 vCPUs (AMD EPYC, Intel Xeon).", "r²SCAN+rVV10 single point of a slab in our DFT code, 2 runs (160 atoms): 3,014 to 4,363 s each on 60 vCPUs (AMD EPYC, Intel Xeon).", "r²SCAN+rVV10 single point of a slab in our DFT code, 2 runs (88 atoms): 1,210 to 1,319 s each on 16 vCPUs (Intel Xeon).", "r²SCAN+rVV10 relaxation of a slab in our DFT code (72 atoms): 73 s on 16 vCPUs (AMD EPYC).", "r²SCAN+rVV10 single point of a slab in our DFT code (72 atoms): 415 s on 16 vCPUs (Intel Xeon)."]}